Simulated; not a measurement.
{"formula": "Ag2CuAsO4", "space_group": "P1", "property": "point defect", "of": {"defect": "Sr on Ag's site", "site": ["Ag", "1a", 0.1661, 0.7502, 0.5344]}, "method": {"name": "HSE06 supercell at one k-point, with the atoms held where r²SCAN left them after a search in PBEsol, and corrected for its size", "program": "VASP 6.6.1, with our DFT code for the band gap and the permittivities, and pydefect 0.10.1 for the correction", "known_error": "Twenty donors' levels were 0.13 eV from measured ones on average, but the eight deeper than 0.1 eV were 0.3 off and the worst 1.2."}, "notes": ["Charges from +1 to −1 were calculated, in a supercell of 64 atoms whose images lie 10.1 Å apart. There, at one mean-value k-point, away from Γ, VASP relaxed eleven defect structures with PBEsol, and then, with r²SCAN, the best at each charge that the defect held. A relaxation stops, often at its first step in the second functional, once it is predicted to gain under 4 meV more in the first or 8 meV in the second, and that gain is counted. One that runs out of steps may have up to 50 meV left. The size correction (after Kumagai and Oba) uses a static permittivity of 10.7 to 12.7 by axis. Of two sites it is on the one that is lowest at a charge of +1, by 0.34 eV in PBEsol. Its other charges were started only there, and on another site its levels may differ.", "Only the nearest neighbours are listed, so longer bonds may be left out.", "A shallow level's depth isn't the hybrid's own, since the model takes its mass and permittivity from the study in r²SCAN.", "The remaining notes are on the crystal's structure and ground state.", "r²SCAN binds monovalent Cu in oxides too weakly against divalent Cu and the metal, by about 0.1 eV for each Cu atom in our test against measurement. So it makes Cu₂O unstable against CuO and Cu, though the real one is stable.", "r²SCAN puts Cu's and Ag's filled d levels too high, so such a compound's gap is typically 0.8 to 1.5 eV too narrow, and can close."], "caution": "Some of these results are doubtful; see the notes after them.", "values": {"host_band_gap_eV": 1.1, "stable_charges": [1, 0], "transition_levels": [{"charges": "+1/0", "above_valence_band_eV": 0.99, "below_conduction_band_eV": 0.11, "kind": "shallow donor"}]}, "structure": {"cell": {"a": 4.998, "b": 5.058, "c": 5.294, "alpha": 63.7, "beta": 64.95, "gamma": 85.22}, "sites": [["Ag", "1a", 0, 0, 0], ["Ag", "1a", 0.1661, 0.7502, 0.5344], ["Cu", "1a", 0.3814, 0.6061, 0.9755], ["As", "1a", 0.7407, 0.3126, 0.4837], ["O", "1a", 0.0924, 0.2628, 0.2618], ["O", "1a", 0.5272, 0.9908, 0.6308], ["O", "1a", 0.6147, 0.5976, 0.2576], ["O", "1a", 0.753, 0.3794, 0.7667]], "relaxed_in": "r²SCAN", "starting_structure": "a calculated one from the Alexandria database"}, "ground_state": {"method": "r²SCAN", "program": "our DFT code", "energy_above_hull_meV_per_atom": 71, "magnetic_order": "none"}, "notes_on_the_results": {"notes": ["VASP then ran HSE06 on two of the defect's structures and on the perfect cell, with the atoms held. Those are the states that were stable in r²SCAN or might become so, and the hybrid hasn't tested any other charge. The valence-band top is the perfect cell's highest level, moved by r²SCAN's step from its k-point to the true top, and the gap of 1.1 eV is HSE06's by our DFT code.", "As the Fermi level rises through the gap, the defect's charge goes from +1 to 0. (+1/0) is shallow: no deeper state of its electron was found, and a hydrogen-like model with a calculated band mass of 1.1 free-electron masses binds it by roughly 0.11 eV. No negative state was found to be stable in the gap.", "Counting from the valence-band top, the study from r²SCAN's energies, in the same gap, has (+1/0) shallow, about 0.11 eV from the conduction-band bottom by a hydrogen-like model.", "At a charge of +1, it has 7 O at 2.48 to 2.98 Å and 1 Cu at 3.02 Å, where Ag had 4 O at 2.39 to 2.59 Å and 1 Cu at 2.76 Å, and lies 0.3 Å off the site.", "In HSE06 some of the charge is in a band at a charge of 0, so that state is left out.", "At a charge of −1 the extra electrons spread widely from each of the search's usual starting structures that settled in PBEsol, whose conduction band lies too low. So four distorted starting structures were relaxed again at a k-point where that band lies 0.56 eV higher. None gave a settled structure with those electrons localised in the gap. A DX centre isn't ruled out.", "These further numbers aren't settled. A state at a charge of 0 isn't counted, since some of the charge is in a band. If it is counted, then by HSE06's own states, at +1 and 0, (+1/0) lies 0.30 eV inside the conduction band. The energy of so spread an electron depends on the cell. At its one k-point, the perfect crystal's lowest empty level lies 0.56 eV above the conduction-band bottom, and the electron gains up to 0.15 eV by exchange with itself."]}, "run_times": {"this_property": ["Our DFT code, r²SCAN single point (8 atoms, 100 k-points): 7 s on 4 vCPUs (Intel Xeon 6975P-C).", "Our DFT code, HSE06 single point with band energies (8 atoms, 150 k-points, bands at 2 k-points): 2.1 min on 16 vCPUs (AMD EPYC).", "Our DFT code, r²SCAN single point with band energies (8 atoms, 180 k-points, bands at 4 k-points): 24 s on 4 vCPUs (Intel Xeon 6975P-C).", "Our DFT code, r²SCAN DFPT Γ-point phonons, permittivity and Born charges with their ground state (8 atoms, 216 k-points, further k-points of its own for the field's response): 1.9 min on 16 vCPUs (AMD EPYC).", "pydefect, finite-size charge corrections, 11 runs: 2 to 3 s each on 4 vCPUs, summing to 29 s.", "Its runs, timed or not, include those on the perfect crystal, and the semilocal search for the defect's structures."]}}